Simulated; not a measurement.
{"title": "InCH₃(g) → InCH₃*, on H-covered InN(000-1)", "sort": "adsorption of a growth species", "process": "epitaxy on InN from the vapour, or its doping, pretreatment or contamination", "equation": "InCH₃(g) → InCH₃*", "surface": "H-covered InN(000-1): the face that ends in N. Three top atoms in four bear H. In the equation, * marks a group on the surface.", "molecules": ["monomethylindium"], "series": [{"series": "adsorption of a growth species, as the crystal changes (reaction: InCH₃(g) → InCH₃*; face: (000-1); cover: H; with one top atom in four uncovered)", "what_changes": "the crystal", "here": "InN"}, {"series": "adsorption of a growth species, as the reaction changes (crystal: InN; face: (000-1); cover: H; with one top atom in four uncovered)", "what_changes": "the reaction", "here": "InCH₃(g) → InCH₃*"}, {"series": "adsorption of a growth species, as the face changes (reaction: InCH₃(g) → InCH₃*; crystal: InN; cover: H)", "what_changes": "the face", "here": "(000-1), with one top atom in four uncovered"}], "method": {"slab": "The slab has 8 atomic layers, and was built at the bulk's r²SCAN+rVV10 lattice constants. Its lowest two layers are held, as is the underside's ending of H on three dangling bonds in four and NH₃ on the fourth. The top's reconstruction and cover were chosen, and weren't tested against others. For this record DFT relaxed all but the 45 held atoms of the slab's 126 (In₄₈N₅₁H₂₇), in a periodic cell of 12.25 by 12.25 Å at 120° (1.30 nm²) that is 30 Å high.", "dft": "Plane-wave PAW DFT in our DFT code, with a cutoff of 510 eV (around which the plane waves fade out), a 2×2 mesh of k-points shifted from Γ by 0.5 and 0.5 of a step, Gaussian smearing of 0.02 eV and a dipole correction. Each gas is one molecule in a box, at the same cutoff. Structures were converged on r²SCAN+rVV10's own forces, to 0.03 eV/Å unless a doubt says otherwise, by our optimiser, in which a learned potential only chooses the next point. Each energy is then a single point with a search for lower electronic states, magnetic ones included. The values in HSE06-D3(BJ), rev-vdW-DF2, RPBE and ωB97M-V are such single points on r²SCAN+rVV10's structures, and not those methods' own minima or saddles. RPBE has no dispersion term, so can put a state that dispersion binds, as it does a large adsorbed molecule, far too high.", "search": "Where a state's sites or forms were searched, that was done with the potential PET-MAD (PET-MAD-S 1.6, learned from r²SCAN without spin), with D3(BJ) added. DFT relaxed the lowest few, and its lowest is given, passing over any that were seen to have split or swapped atoms. A lower form may exist."}, "known_errors": ["This sort of step hasn't been checked against measurements. Where 17 of our saddles' energies from the gas were set against experiments, mostly for small molecules on silicon and metals, r²SCAN+rVV10 was off by 0.38 eV on average (70% of their mean size), and too low in 16. On the same structures the error was 0.30 eV (55%) in rev-vdW-DF2, 0.28 eV (51%) in RPBE.", "On our structures, mostly of non-metals, VASP's single points repeated 133 of r²SCAN+rVV10's barriers to 0.008 eV on average (1% of their mean size), and 159 reaction energies to 0.012 eV (1%). A finer k-mesh moved such values by under 0.01 eV on average (under 1%), and by 0.17 eV at most.", "Energies are electronic ones, extrapolated to no smearing, with no zero-point, thermal or entropy terms and no spin–orbit coupling. They hold for this slab and coverage, and the slab's size wasn't varied for this case."], "values": [{"quantity": "adsorption energy", "definition": "The energy with the molecule in the lowest place that was found, less that of the surface and the molecule apart, so it's negative where it binds. No path from the gas was calculated. Forms in which it takes a covering atom from the surface, which can lie lower, were passed over.", "eV": {"r²SCAN+rVV10": -1.49, "HSE06-D3(BJ)": -1.52, "rev-vdW-DF2": -1.24, "RPBE": -0.56}, "agreement": "The slab's 3 methods with dispersion agree on the sign, and span 0.28 eV, or 19% of r²SCAN+rVV10's value. RPBE, without dispersion, has the same sign as r²SCAN+rVV10."}], "states": {"about": "All of these are r²SCAN+rVV10's, unless a key names another method. An atom's number is its place in the cell, and a bonded neighbour is any atom within about 1.3 times the sum of the covalent radii, which at a saddle can be a mere contact. A slab's gap and edges are those of the whole thin slab at its k-points, surface states and underside included, so they aren't the material's own. Those points omit Γ, so they can overstate even the slab's gap, and serve only to compare states. Where a molecule has no bound empty level, its LUMO is a state of its box. The dipole is the whole cell's, and is positive where its positive end is on top.", "each": [{"state": "the surface", "formula": "In₄₈N₅₁H₂₇", "forms_relaxed_by_dft": 1, "gap_eV": {"r²SCAN+rVV10": 1.37, "HSE06-D3(BJ)": 1.98}, "band_edges_from_the_vacuum_eV": {"r²SCAN+rVV10": {"highest_filled": -4.45, "lowest_empty": -3.08}, "HSE06-D3(BJ)": {"highest_filled": -4.82, "lowest_empty": -2.84}}, "dipole_e_Å": 0.19}, {"state": "InCH₃ in the gas", "formula": "InCH₃", "bonded_neighbours_Å": {"In1": "C2 2.23", "C2": "H4 1.09, H5 1.09, H3 1.09, In1 2.23"}, "bader_charges_e": {"In1": 0.51, "C2": -0.44}, "homo_lumo_gap_eV": {"r²SCAN+rVV10": 2.76, "HSE06-D3(BJ)": 3.22}}, {"state": "InCH₃ on the surface", "formula": "In₄₉CH₃₀N₅₁", "forms_relaxed_by_dft": 4, "bonded_neighbours_Å": {"In127": "C128 2.25, N10 2.27", "C128": "H131 1.09, H130 1.10, H129 1.10, In127 2.25"}, "bader_charges_e": {"In127": 0.53, "C128": -0.39}, "gap_eV": {"r²SCAN+rVV10": 0.56, "HSE06-D3(BJ)": 0.86}, "band_edges_from_the_vacuum_eV": {"r²SCAN+rVV10": {"highest_filled": -4.23, "lowest_empty": -3.67}, "HSE06-D3(BJ)": {"highest_filled": -4.39, "lowest_empty": -3.53}}, "dipole_e_Å": -0.28, "positions_Å": "N10 4.07 7.07 17.74; In127 3.70 7.19 19.98; C128 5.68 6.32 20.62; H129 5.71 5.26 20.34; H130 6.48 6.84 20.07; H131 5.88 6.40 21.69"}]}, "run_times": ["relaxations with the learned potential PET-MAD and D3(BJ) (131 atoms): 160 s on 8 vCPUs (Intel Xeon).", "r²SCAN+rVV10 relaxation in our DFT code, with the learned potential PET-MAD choosing the steps, 5 runs (126 to 131 atoms): 91 to 1,274 s each on 16 vCPUs (AMD EPYC, Intel Xeon).", "r²SCAN+rVV10 single point in our DFT code, with a search for lower electronic states, 5 runs (126 to 131 atoms): 166 to 422 s each on 16 vCPUs (AMD EPYC, AMD EPYC 9755).", "rev-vdW-DF2 single point in our DFT code, with a search for lower electronic states, 2 runs (126 to 131 atoms): 174 to 314 s each on 16 vCPUs (AMD EPYC, Intel Xeon Platinum 8375C).", "RPBE single point in our DFT code, with a search for lower electronic states, 2 runs (126 to 131 atoms): 158 to 187 s each on 16 vCPUs (AMD EPYC, Intel Xeon).", "HSE06-D3(BJ) single point in our DFT code, with a search for lower electronic states (126 atoms): 29 s on one H100.", "ωB97M-V single point in our DFT code, with a search for lower electronic states (126 atoms): 79 s on one H100.", "r²SCAN+rVV10 relaxation of a molecule in our DFT code, with the learned potential PET-MAD choosing the steps (5 atoms): 15 s on 8 vCPUs (AMD EPYC).", "r²SCAN+rVV10 single point of a molecule in our DFT code, with a search for lower electronic states (5 atoms): 22 s on 8 vCPUs (AMD EPYC).", "rev-vdW-DF2 single point of a molecule in our DFT code, with a search for lower electronic states (5 atoms): 11 s on 8 vCPUs (AMD EPYC).", "RPBE single point of a molecule in our DFT code, with a search for lower electronic states (5 atoms): 6 s on 8 vCPUs (AMD EPYC).", "HSE06-D3(BJ) single point of a molecule in our DFT code, with a search for lower electronic states (5 atoms): 13 s on 8 vCPUs (AMD EPYC).", "ωB97M-V single point of a molecule in our DFT code, with a search for lower electronic states (5 atoms): 35 s on 8 vCPUs (AMD EPYC).", "HSE06-D3(BJ) single point in our DFT code, with a search for lower electronic states (131 atoms): 1,713 s on 16 vCPUs (Intel Xeon)."]}